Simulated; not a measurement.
{"formula": "Rh2IrPt", "space_group": "Pmmm", "property": "Bader charges", "method": {"name": "r²SCAN, with Bader's analysis of the density", "program": "our DFT code", "known_error": "In our tests on over 100 crystals, our DFT code's and VASP's mean charges of an element differed by 0.01 e in the median, and by about 0.3 e at most, in perchlorates, where our DFT code's match a calculation with all the electrons."}, "notes": ["A Bader charge is not an oxidation state: in a salt it's usually smaller, and in an alloy it also counts how the atoms share the space.", "Our own script averages the atoms' charges, and gives any maximum of the density on a bond between two like atoms of a non-metal or metalloid to those atoms.", "Electrons between the atoms, as in an electride, count as an atom's unless the density has a maximum there.", "The values leave out spin–orbit coupling."], "structure": {"cell": {"a": 2.716, "b": 3.838, "c": 5.451}, "sites": [["Rh", "2q", 0, 0, 0.2425], ["Ir", "1f", 0.5, 0.5, 0], ["Pt", "1h", 0.5, 0.5, 0.5]], "relaxed_in": "r²SCAN", "starting_structure": "a calculated one from the Alexandria database"}, "values": {"mean_charges_e": {"Rh": 0.15, "Ir": -0.05, "Pt": -0.24}, "mean_basin_volumes_Å3": {"Rh": 13.2, "Ir": 14.9, "Pt": 15.5}}, "ground_state": {"method": "r²SCAN", "program": "our DFT code", "energy_above_hull_meV_per_atom": 19, "magnetic_order": "none"}, "notes_on_the_results": {"notes": ["The remaining notes are on the crystal's structure and ground state.", "The crystal lies 19 meV per atom above another structure of this formula, one from our own calculations in space group P4/mmm."]}, "run_times": {"this_property": ["Our DFT code, r²SCAN single point with Bader charges (4 atoms, 3,672 k-points): 44 s on 4 vCPUs (Intel Xeon)."]}}